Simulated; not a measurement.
{"formula": "TiGa2", "space_group": "I4_1/amd", "property": "Bader charges", "method": {"name": "r²SCAN, with Bader's analysis of the density", "program": "our DFT code", "known_error": "In our tests on over 100 crystals, our DFT code's and VASP's mean charges of an element differed by 0.01 e in the median, and by about 0.3 e at most, in perchlorates, where our DFT code's match a calculation with all the electrons."}, "notes": ["Sites are numbered by element in the order of the structure's list, and are given only where an element's atoms differ by 0.05 e or more.", "A Bader charge is not an oxidation state: in a salt it's usually smaller, and in an alloy it also counts how the atoms share the space.", "Our own script averages the atoms' charges, and gives any maximum of the density on a bond between two like atoms of a non-metal or metalloid to those atoms.", "Electrons between the atoms, as in an electride, count as an atom's unless the density has a maximum there."], "values": {"mean_charges_e": {"Ti": 1.15, "Ga": -0.57}, "charges_of_unlike_sites_e": {"Ga1": -0.48, "Ga2": -0.67}, "mean_basin_volumes_Å3": {"Ti": 11.3, "Ga": 17.4}}, "structure": {"origin_choice": 2, "cell": {"a": 3.904, "c": 24.231}, "sites": [["Ti", "8e", 0, 0.25, 0.299], ["Ga", "8e", 0, 0.25, 0.1245], ["Ga", "8e", 0, 0.25, 0.7865]], "relaxed_in": "r²SCAN", "starting_structure": "a calculated one from the Materials Project"}, "ground_state": {"method": "r²SCAN", "program": "our DFT code", "energy_above_hull_meV_per_atom": 0, "magnetic_order": "none"}, "run_times": {"this_property": ["Our DFT code, r²SCAN single point with Bader charges (12 atoms, 484 k-points): 27 s on 4 vCPUs (AMD EPYC)."]}}